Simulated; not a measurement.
{"formula": "BaC8", "space_group": "Fddd", "property": "orbital make-up of the electronic states", "method": {"name": "r²SCAN, with Löwdin's projections of the states", "program": "our DFT code", "known_error": "In our tests on 61 crystals, our DFT code and VASP agreed within 0.05 eV on a centre and 1 point on a share nine times in ten, but another choice of orbitals often changes a share by 10 to 60% of itself, and typically moves a centre by 0.1 eV, or by 0.3 for an early metal's d and 0.7 for a metal's p."}, "notes": ["Our DFT code projects the states on free atoms' orbitals, made orthogonal by Löwdin's method, and our own script averages over energy, so counts and shares are approximate.", "A shell's centre is the mean energy of the middle 80% of its filled states, over all its element's atoms, and its marks are the means around their 10% and 90% points. Its count includes its share of the bonds, so a formally empty shell has one too.", "Energies are from the Fermi level, and states are counted down to −17 eV. A shell may have gaps between its marks, so its centre is a mean and needn't be a level. Weight in a distant band can pull a mark far out, and the centre too.", "Densities of states are of both spins, and are converged to about 5%, except beside narrow peaks and in dips. Those at the Fermi level are averaged over about 0.1 eV, so beside a steep edge they take in its tail.", "The rest of the states lies in shells that aren't named, such as most elements' outer s, or in no orbital, as between the atoms. Most metals' empty p shells aren't projected on, so their neighbours' counts and shares take in part of that weight.", "The empty d shell of Ba is projected on for the shares, and not for the counts.", "The d shell of Ba is wide enough to take in part of the neighbours' states, so its weight at the Fermi level can be too high.", "These states are calculated without spin–orbit coupling, which would split Ba 5p."], "values": {"filled_shells": {"Ba 5p": {"electrons_per_atom": 5.9, "centre_eV": -14.8, "lower_mark_eV": -15.1, "upper_mark_eV": -13.5}, "C 2p": {"electrons_per_atom": 3.0, "centre_eV": -7.82, "lower_mark_eV": -13.6, "upper_mark_eV": -3.2}}, "states_at_the_fermi_level_per_eV_per_atom": 0.19, "mean_states_per_eV_per_atom_in_ranges_from_the_fermi_level": {"−1.5 to 0 eV": 0.14, "−0.3 to 0 eV": 0.18, "0 to 0.3 eV": 0.19, "0 to 1.5 eV": 0.25}, "shares_at_the_fermi_level_percent": {"C 2p": 68, "Ba 5d": 21, "the rest": 12}, "states_at_the_fermi_level_per_eV_per_atom_of_its_element": {"Ba 5d": 0.35, "C 2p": 0.14}}, "structure": {"origin_choice": 2, "cell": {"a": 4.969, "b": 8.61, "c": 20.711}, "sites": [["Ba", "8a", 0.125, 0.125, 0.125], ["C", "32h", 0.1247, 0.2918, 0], ["C", "32h", 0.1246, 0.2916, 0.7475]], "relaxed_in": "r²SCAN", "starting_structure": "a calculated one from the Open Quantum Materials Database"}, "ground_state": {"method": "r²SCAN", "program": "our DFT code", "energy_above_hull_meV_per_atom": 0, "magnetic_order": "none"}, "notes_on_the_results": {"notes": ["Within 1.5 eV of the Fermi level the density of states, per eV and atom and averaged over about 0.1 eV, is highest (0.37) at +1.35 eV. Within 1.5 eV of the Fermi level it is lowest (0.037) at the lower end of that range."]}, "run_times": {"this_property": ["Our DFT code, r²SCAN single point with density of states, 2 runs (18 atoms, 9×9×9 k-mesh, 16×16×16 k-mesh for the density of states): 51 to 63 s each on 16 vCPUs (AMD EPYC).", "Of these, the runs added for the analysis of the shells (methods run: r²SCAN) used 17 vCPU-minutes.", "Of these, the runs added for the analysis of the Fermi level (methods run: r²SCAN) used 14 vCPU-minutes.", "A calculation may also rest on runs that weren't added for it."]}}